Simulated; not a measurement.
{"formula": "Nb2Se9", "space_group": "P-1", "property": "Bader charges", "method": {"name": "r²SCAN+rVV10, with Bader's analysis of the density", "program": "our DFT code", "known_error": "In our tests on over 100 crystals, our DFT code's and VASP's mean charges of an element differed by 0.01 e in the median, and by about 0.3 e at most, in perchlorates, where our DFT code's match a calculation with all the electrons."}, "notes": ["Sites are numbered by element in the order of the structure's list, and are given only where an element's atoms differ by 0.05 e or more.", "A Bader charge is not an oxidation state: in a salt it's usually smaller, and in an alloy it also counts how the atoms share the space.", "Our own script averages the atoms' charges, and gives any maximum of the density on a bond between two like atoms of a non-metal or metalloid to those atoms."], "caution": "The crystal's structure or ground state is in some doubt; see the notes after the results.", "values": {"mean_charges_e": {"Nb": 1.5, "Se": -0.33}, "charges_of_unlike_sites_e": {"Se1": -0.22, "Se2": -0.34, "Se3": -0.41, "Se4": -0.34, "Se5": -0.38, "Se6": -0.34, "Se7": -0.4, "Se8": -0.36, "Se9": -0.22}, "mean_basin_volumes_Å3": {"Nb": 13.0, "Se": 28.6}}, "structure": {"cell": {"a": 8.212, "b": 8.351, "c": 8.464, "alpha": 98.82, "beta": 94.64, "gamma": 91.97}, "sites": [["Nb", "2i", 0.0838, 0.1375, 0.1023], ["Nb", "2i", 0.411, 0.4022, 0.3626], ["Se", "2i", 0.0514, 0.5936, 0.7794], ["Se", "2i", 0.0756, 0.8405, 0.1748], ["Se", "2i", 0.1088, 0.2879, 0.4146], ["Se", "2i", 0.1668, 0.0257, 0.8105], ["Se", "2i", 0.2306, 0.4264, 0.0884], ["Se", "2i", 0.3111, 0.6824, 0.5044], ["Se", "2i", 0.4046, 0.0953, 0.1914], ["Se", "2i", 0.4643, 0.304, 0.6446], ["Se", "2i", 0.4732, 0.6891, 0.9169]], "relaxed_in": "r²SCAN+rVV10", "starting_structure": "a calculated one from the Materials Project"}, "ground_state": {"method": "r²SCAN+rVV10", "program": "our DFT code", "energy_above_hull_meV_per_atom": 0, "magnetic_order": "none"}, "notes_on_the_results": {"notes": ["The remaining notes are on the crystal's structure and ground state.", "At its size, the gap in r²SCAN+rVV10 is typically 20 to 40% too narrow, by our tests, and can be under half the real one."]}, "run_times": {"this_property": ["Our DFT code, r²SCAN+rVV10 single point with Bader charges (22 atoms, 80 k-points): 30 s on 16 vCPUs (AMD EPYC)."]}}